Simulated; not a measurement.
{"formula": "PuIr6Si4", "space_group": "P-6m2", "property": "orbital make-up of the electronic states", "method": {"name": "r²SCAN, with Löwdin's projections of the states", "program": "our DFT code", "known_error": "In our tests on 61 crystals, our DFT code and VASP agreed within 0.05 eV on a centre and 1 point on a share nine times in ten, but another choice of orbitals often changes a share by 10 to 60% of itself, and typically moves a centre by 0.1 eV, or by 0.3 for an early metal's d and 0.7 for a metal's p."}, "notes": ["Our DFT code projects the states on free atoms' orbitals, made orthogonal by Löwdin's method, and our own script averages over energy, so counts and shares are approximate.", "A shell's centre is the mean energy of the middle 80% of its filled states, over all its element's atoms, and its marks are the means around their 10% and 90% points. Its count includes its share of the bonds, so a formally empty shell has one too.", "Energies are from the Fermi level, and states are counted down to −12 eV, or −17 for Pu 6d and Si 3p. A shell may have gaps between its marks, so its centre is a mean and needn't be a level. Weight in a distant band can pull a mark far out, and the centre too.", "In reality the 5f states of Pu are much changed by spin–orbit coupling and by correlation, which are left out, so their figures are only a rough guide.", "Densities of states are of both spins, and are converged to about 5%, except beside narrow peaks and in dips. Those at the Fermi level are averaged over about 0.1 eV, so beside a steep edge they take in its tail.", "The rest of the states lies in shells that aren't named, such as most elements' outer s, or in no orbital, as between the atoms. Most metals' empty p shells aren't projected on, so their neighbours' counts and shares take in part of that weight.", "The d shell of Pu is wide enough to take in part of the neighbours' states, so its weight in the filled states and at the Fermi level can be too high.", "These states are calculated without spin–orbit coupling, which would split Ir 5d.", "The remaining notes are on the crystal's structure and ground state.", "A partly filled 5f shell has several states in r²SCAN, and a calculation can end in one that is up to 0.1 eV per atom above the lowest, with another gap and another ranking of the magnetic orders. In our tests, r²SCAN's volumes for metals with moments on plutonium ran from 6% too small to 10% too large.", "The ground state's moments on plutonium are the spins alone, without the orbital moments that spin–orbit coupling brings. The real moments on plutonium, and their order, may be quite different, and in many such metals they vanish.", "DFT can miss strong correlation in the 5f bands of plutonium, so the real states at the Fermi level may be quite different.", "r²SCAN can give a metal moments that are too large, or that the real one lacks, and can choose the wrong order."], "caution": "The crystal's structure or ground state is in some doubt; see the notes after the results.", "values": {"filled_shells": {"Pu 6d": {"electrons_per_atom": 2.7, "centre_eV": -4.12, "lower_mark_eV": -9.5, "upper_mark_eV": -1.1}, "Pu 5f": {"electrons_per_atom": 5.3, "centre_eV": -1.33, "lower_mark_eV": -2.6, "upper_mark_eV": -0.4}, "Ir 5d": {"electrons_per_atom": 8.0, "centre_eV": -3.64, "lower_mark_eV": -6.6, "upper_mark_eV": -1.3}, "Si 3p": {"electrons_per_atom": 2.7, "centre_eV": -5.1, "lower_mark_eV": -8.3, "upper_mark_eV": -1.7}}, "states_at_the_fermi_level_per_eV_per_atom": 0.44, "mean_states_per_eV_per_atom_in_ranges_from_the_fermi_level": {"−1.5 to 0 eV": 0.64, "−0.3 to 0 eV": 0.4, "0 to 0.3 eV": 0.45, "0 to 1.5 eV": 0.47}, "shares_at_the_fermi_level_percent": {"Ir 5d": 49, "Pu 5f": 33, "Si 3p": 8, "Pu 6d": 4, "the rest": 6}, "states_at_the_fermi_level_per_eV_per_atom_of_its_element": {"Pu 6d": 0.19, "Pu 5f": 1.62, "Ir 5d": 0.4, "Si 3p": 0.097}}, "structure": {"cell": {"a": 6.99, "c": 3.837}, "sites": [["Pu", "1a", 0, 0, 0], ["Ir", "3j", 0.5328, 0.4672, 0], ["Ir", "3k", 0.1987, 0.8013, 0.5], ["Si", "1c", "1/3", "2/3", 0], ["Si", "3k", 0.8023, 0.1977, 0.5]], "relaxed_in": "r²SCAN", "starting_structure": "a calculated one from the Alexandria database"}, "ground_state": {"method": "r²SCAN", "program": "our DFT code", "energy_above_hull_meV_per_atom": 0, "magnetic_order": "antiferromagnetic"}, "notes_on_the_results": {"notes": ["Within 1.5 eV of the Fermi level the density of states, per eV and atom and averaged over about 0.1 eV, is highest (1.24) at the lower end of that range. Within 1.5 eV of the Fermi level it is lowest (0.25) at the upper end of that range.", "The remaining notes are on the crystal's structure and ground state.", "In its magnetic order, a distortion shifts atoms by up to 0.01 Å, which is averaged out in the structure that is given."]}, "run_times": {"this_property": ["Our DFT code, r²SCAN single point with density of states (22 atoms, 6×6×6 k-mesh, 11×11×11 k-mesh for the density of states, spin-polarised): 4.5 min on 16 vCPUs (Intel Xeon)."]}}